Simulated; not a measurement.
{"formula": "Sc3AgAl", "space_group": "Cmcm", "property": "magnetic moments under pressure", "method": {"name": "r²SCAN, from cells of slightly less and more volume with the shape and atoms relaxed, at 0 K", "program": "dft", "known_error": "In our tests of r²SCAN on three strongly magnetic metals, the net moment's fall with pressure was within 12% of the measured one in two of them, but three times too small in YFe₂, and in 29 crystals whose d ln m/d ln V was 1 or more, another meta-GGA found no magnetic order in half, and typically differed by a factor of two in the rest."}, "notes": ["The remaining notes are on the crystal's structure and ground state.", "r²SCAN can give a metal moments that are too large, or that the real one lacks, and can choose the wrong order."], "caution": "The crystal's structure or ground state is in some doubt; see the notes after the results.", "structure": {"cell": {"a": 4.826, "b": 18.032, "c": 4.826}, "sites": [["Sc", "4c", 0, 0.0583, 0.25], ["Sc", "4c", 0, 0.2494, 0.25], ["Sc", "4c", 0, 0.439, 0.25], ["Ag", "4c", 0, 0.6539, 0.25], ["Al", "4c", 0, 0.8464, 0.25]], "relaxed_in": "r²SCAN", "starting_structure": "a calculated one from the Alexandria database"}, "values": {"log_moment_slope_with_log_volume": -0.42, "hydrostatic_bulk_modulus_GPa": 75.3}, "ground_state": {"method": "r²SCAN", "program": "dft", "energy_above_hull_meV_per_atom": 48, "magnetic_order": "ferromagnetic", "kind_of_order_is_decided_in_this_method": false}, "notes_on_the_results": {"notes": ["With 2% less and more volume (steps of 0.02 in ln V), and the shape and atoms relaxed, in the same magnetic order, the pressure changes by +1.56 and −1.45 GPa, which is a bulk modulus of 75.3 GPa. Each 1% of volume changes a by 0.32%, b by 0.36% and c by 0.32%.", "The integral of the spin density's size, which is 0.34 μB per atom, changes by +0.89% when squeezed and by −0.77% when stretched, so d ln m/d ln V is −0.42. The net moment changes by +0.021 and −0.018 μB per formula unit.", "The remaining notes are on the crystal's structure and ground state.", "The magnetic order is undecided, since the lowest states are too close to rank with confidence."]}, "run_times": {"this_property": ["r²SCAN relaxation in a fixed cell, 6 runs (10 atoms, 400 k-points, spin-polarised): from 30 s (2 steps) to 73 s (4 steps) on 16 vCPUs (Intel Xeon), summing to 5.1 min."]}}